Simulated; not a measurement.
{"series": "ZrO2 with 2 X on cation sites and 2 Ta on cation sites, in a cell of 32 formula units, as a (001) film at 0% strain", "what_changes": "the element X", "about": "These values are gathered from the members' own records, and the series may have further members that aren't given here. A pair of members is compared in the methods that have both. The methods disagree on it if two put it in opposite orders, each by more than any stated margin, and it's otherwise too close to tell if one is within that margin. Signs are counted likewise. A percentage is null where the mean size is within the margin. Agreement between methods doesn't show that they're right.", "quantities": [{"quantity": "the monoclinic (P2₁/c) phase's energy over that of the polar phase in the film's named orientation, in meV per formula unit", "methods_and_checks": ["DFT, from structures that the learned potential PET-MAD proposed. Each semilocal functional has its own relaxations, and any other method is a single point on those of r²SCAN+rVV10. A film is a bulk cell, strained from its own composition's stress-free polar phase. This phase takes its lowest orientation on that plane in r²SCAN+rVV10, while the polar one that it's set against isn't turned. The other methods mostly keep that orientation, which needn't be their lowest. The nearest checks against measurements follow, for r²SCAN+rVV10. The tetragonal phase's energy over the monoclinic's at 0 K, against the heats of that change in hot HfO2 and ZrO2: 28% too high on 2 values (mark 30%); the change is 98% off. This missed our marks. Whether the dopants with which one lab found a high remanent polarisation (Y, La, Sr, Ba, Nd, Sm and Er) favour polar over monoclinic HfO2, at 6.25%, more than those with a low one (Al, Ga, In, Mg, Co and Ni): 42 of 42 pairs go the right way. This met our marks. The order within either group wasn't tested. Which way HfO2's phases move with more Y, Sr, Ba, Mg or Ce, against experiment: 5 of 6 go the right way. This met our marks. The wrong one is Mg's."], "members": [{"member": "Y", "r²SCAN+rVV10": -24.7, "r²SCAN": -37.7, "PBEsol": -41.8, "LDA": -29.9, "HSE06": -47.4}, {"member": "La", "r²SCAN+rVV10": -12.5, "r²SCAN": -25.3, "PBEsol": -29.3, "LDA": -16.5, "HSE06": -34.6}, {"member": "Al", "r²SCAN+rVV10": -18.7, "r²SCAN": -27.9, "PBEsol": -37.1, "LDA": -28.8, "HSE06": -38.4}], "agreement": {"margin": 2.0, "all methods": {"on_each_member's_sign": {"agree": 3, "disagree": 0}, "on_each_pair's_order": {"agree": 2, "disagree": 0, "too_close_to_tell": 1}}, "r²SCAN against r²SCAN+rVV10": {"on_each_member's_sign": {"agree": 3, "disagree": 0}, "on_each_pair's_order": {"agree": 3, "disagree": 0}, "mean_difference": -11.7, "mean_absolute_difference_as_percent_of_the_mean_size": 62.6, "mean_absolute_difference_in_changes_between_members_as_percent_of_their_mean_size": 31.1}, "PBEsol against r²SCAN+rVV10": {"on_each_member's_sign": {"agree": 3, "disagree": 0}, "on_each_pair's_order": {"agree": 3, "disagree": 0}, "mean_difference": -17.4, "mean_absolute_difference_as_percent_of_the_mean_size": 93.6, "mean_absolute_difference_in_changes_between_members_as_percent_of_their_mean_size": 13.1}, "LDA against r²SCAN+rVV10": {"on_each_member's_sign": {"agree": 3, "disagree": 0}, "on_each_pair's_order": {"agree": 2, "disagree": 0, "too_close_to_tell": 1}, "mean_difference": -6.43, "mean_absolute_difference_as_percent_of_the_mean_size": 34.5, "mean_absolute_difference_in_changes_between_members_as_percent_of_their_mean_size": 50.0}, "HSE06 against r²SCAN+rVV10": {"on_each_member's_sign": {"agree": 3, "disagree": 0}, "on_each_pair's_order": {"agree": 3, "disagree": 0}, "mean_difference": -21.5, "mean_absolute_difference_as_percent_of_the_mean_size": 115.4, "mean_absolute_difference_in_changes_between_members_as_percent_of_their_mean_size": 24.6}}}, {"quantity": "the tetragonal (P4₂/nmc) phase's energy over that of the polar phase in the film's named orientation, in meV per formula unit", "methods_and_checks": ["DFT, from structures that the learned potential PET-MAD proposed. Each semilocal functional has its own relaxations, and any other method is a single point on those of r²SCAN+rVV10. A film is a bulk cell, strained from its own composition's stress-free polar phase. This phase takes its lowest orientation on that plane in r²SCAN+rVV10, while the polar one that it's set against isn't turned. The other methods mostly keep that orientation, which needn't be their lowest. The nearest checks against measurements follow, for r²SCAN+rVV10. The tetragonal phase's energy over the monoclinic's at 0 K, against the heats of that change in hot HfO2 and ZrO2: 28% too high on 2 values (mark 30%); the change is 98% off. This missed our marks. Whether the dopants with which one lab found a high remanent polarisation (Y, La, Sr, Ba, Nd, Sm and Er) favour polar over monoclinic HfO2, at 6.25%, more than those with a low one (Al, Ga, In, Mg, Co and Ni): 42 of 42 pairs go the right way. This met our marks. The order within either group wasn't tested. Which way HfO2's phases move with more Y, Sr, Ba, Mg or Ce, against experiment: 5 of 6 go the right way. This met our marks. The wrong one is Mg's."], "members": [{"member": "Y", "r²SCAN+rVV10": 22.0, "r²SCAN": 22.3, "PBEsol": 24.0, "LDA": 15.3, "HSE06": 25.0}, {"member": "La", "r²SCAN+rVV10": 11.4, "r²SCAN": 11.5, "PBEsol": 13.2, "LDA": 4.9, "HSE06": 13.8}, {"member": "Al", "r²SCAN+rVV10": 3.7, "r²SCAN": 2.4, "PBEsol": 8.8, "LDA": 2.8, "HSE06": 3.2}], "agreement": {"margin": 2.0, "all methods": {"on_each_member's_sign": {"agree": 3, "disagree": 0}, "on_each_pair's_order": {"agree": 3, "disagree": 0}}, "r²SCAN against r²SCAN+rVV10": {"on_each_member's_sign": {"agree": 3, "disagree": 0}, "on_each_pair's_order": {"agree": 3, "disagree": 0}, "mean_difference": -0.3, "mean_absolute_difference_as_percent_of_the_mean_size": 4.6, "mean_absolute_difference_in_changes_between_members_as_percent_of_their_mean_size": 8.7}, "PBEsol against r²SCAN+rVV10": {"on_each_member's_sign": {"agree": 3, "disagree": 0}, "on_each_pair's_order": {"agree": 3, "disagree": 0}, "mean_difference": 2.97, "mean_absolute_difference_as_percent_of_the_mean_size": 24.0, "mean_absolute_difference_in_changes_between_members_as_percent_of_their_mean_size": 18.0}, "LDA against r²SCAN+rVV10": {"on_each_member's_sign": {"agree": 3, "disagree": 0}, "on_each_pair's_order": {"agree": 3, "disagree": 0}, "mean_difference": -4.7, "mean_absolute_difference_as_percent_of_the_mean_size": 38.0, "mean_absolute_difference_in_changes_between_members_as_percent_of_their_mean_size": 31.7}, "HSE06 against r²SCAN+rVV10": {"on_each_member's_sign": {"agree": 3, "disagree": 0}, "on_each_pair's_order": {"agree": 3, "disagree": 0}, "mean_difference": 1.63, "mean_absolute_difference_as_percent_of_the_mean_size": 15.9, "mean_absolute_difference_in_changes_between_members_as_percent_of_their_mean_size": 19.1}}}, {"quantity": "the best-oriented polar phase's energy over that of the polar phase in the film's named orientation, in meV per formula unit", "methods_and_checks": ["DFT, from structures that the learned potential PET-MAD proposed. Each semilocal functional has its own relaxations, and any other method is a single point on those of r²SCAN+rVV10. A film is a bulk cell, strained from its own composition's stress-free polar phase. This phase takes its lowest orientation on that plane in r²SCAN+rVV10, while the polar one that it's set against isn't turned. The other methods mostly keep that orientation, which needn't be their lowest. The nearest checks against measurements follow, for r²SCAN+rVV10. The tetragonal phase's energy over the monoclinic's at 0 K, against the heats of that change in hot HfO2 and ZrO2: 28% too high on 2 values (mark 30%); the change is 98% off. This missed our marks. Whether the dopants with which one lab found a high remanent polarisation (Y, La, Sr, Ba, Nd, Sm and Er) favour polar over monoclinic HfO2, at 6.25%, more than those with a low one (Al, Ga, In, Mg, Co and Ni): 42 of 42 pairs go the right way. This met our marks. The order within either group wasn't tested. Which way HfO2's phases move with more Y, Sr, Ba, Mg or Ce, against experiment: 5 of 6 go the right way. This met our marks. The wrong one is Mg's."], "members": [{"member": "Y", "r²SCAN+rVV10": 0.0, "r²SCAN": 0.0, "PBEsol": 0.0, "LDA": 0.0, "HSE06": 0.0}, {"member": "La", "r²SCAN+rVV10": 0.0, "r²SCAN": 0.0, "PBEsol": 0.0, "LDA": 0.0, "HSE06": 0.0}, {"member": "Al", "r²SCAN+rVV10": 0.0, "r²SCAN": 0.0, "PBEsol": 0.0, "LDA": 0.0, "HSE06": 0.0}], "agreement": {"margin": 2.0, "all methods": {"on_each_member's_sign": {"agree": 0, "disagree": 0, "too_close_to_tell": 3}, "on_each_pair's_order": {"agree": 0, "disagree": 0, "too_close_to_tell": 3}}, "r²SCAN against r²SCAN+rVV10": {"on_each_member's_sign": {"agree": 0, "disagree": 0, "too_close_to_tell": 3}, "on_each_pair's_order": {"agree": 0, "disagree": 0, "too_close_to_tell": 3}, "mean_difference": 0.0, "mean_absolute_difference_as_percent_of_the_mean_size": null, "mean_absolute_difference_in_changes_between_members_as_percent_of_their_mean_size": null}, "PBEsol against r²SCAN+rVV10": {"on_each_member's_sign": {"agree": 0, "disagree": 0, "too_close_to_tell": 3}, "on_each_pair's_order": {"agree": 0, "disagree": 0, "too_close_to_tell": 3}, "mean_difference": 0.0, "mean_absolute_difference_as_percent_of_the_mean_size": null, "mean_absolute_difference_in_changes_between_members_as_percent_of_their_mean_size": null}, "LDA against r²SCAN+rVV10": {"on_each_member's_sign": {"agree": 0, "disagree": 0, "too_close_to_tell": 3}, "on_each_pair's_order": {"agree": 0, "disagree": 0, "too_close_to_tell": 3}, "mean_difference": 0.0, "mean_absolute_difference_as_percent_of_the_mean_size": null, "mean_absolute_difference_in_changes_between_members_as_percent_of_their_mean_size": null}, "HSE06 against r²SCAN+rVV10": {"on_each_member's_sign": {"agree": 0, "disagree": 0, "too_close_to_tell": 3}, "on_each_pair's_order": {"agree": 0, "disagree": 0, "too_close_to_tell": 3}, "mean_difference": 0.0, "mean_absolute_difference_as_percent_of_the_mean_size": null, "mean_absolute_difference_in_changes_between_members_as_percent_of_their_mean_size": null}}}, {"quantity": "the polar phase's gap, in eV", "methods_and_checks": ["DFT, from structures that the learned potential PET-MAD proposed. Each semilocal functional has its own relaxations, and any other method is a single point on those of r²SCAN+rVV10. A film is a bulk cell, strained from its own composition's stress-free polar phase. The gap counts a defect's level. The nearest checks against measurements follow. The HSE06 gap, against a film of Hf0.5Zr0.5O2: 6% too high on 1 value (mark 10%). This met our marks."], "members": [{"member": "Y", "r²SCAN+rVV10": 4.15, "r²SCAN": 4.16, "PBEsol": 3.64, "LDA": 3.65, "HSE06": 5.27}, {"member": "La", "r²SCAN+rVV10": 4.1, "r²SCAN": 4.12, "PBEsol": 3.6, "LDA": 3.59, "HSE06": 5.22}, {"member": "Al", "r²SCAN+rVV10": 4.15, "r²SCAN": 4.16, "PBEsol": 3.66, "LDA": 3.67, "HSE06": 5.28}], "agreement": {"margin": 0.03, "all methods": {"on_each_member's_sign": {"agree": 3, "disagree": 0}, "on_each_pair's_order": {"agree": 2, "disagree": 0, "too_close_to_tell": 1}}, "r²SCAN against r²SCAN+rVV10": {"on_each_member's_sign": {"agree": 3, "disagree": 0}, "on_each_pair's_order": {"agree": 2, "disagree": 0, "too_close_to_tell": 1}, "mean_difference": 0.0133, "mean_absolute_difference_as_percent_of_the_mean_size": 0.3, "mean_absolute_difference_in_changes_between_members_as_percent_of_their_mean_size": 20.0}, "PBEsol against r²SCAN+rVV10": {"on_each_member's_sign": {"agree": 3, "disagree": 0}, "on_each_pair's_order": {"agree": 2, "disagree": 0, "too_close_to_tell": 1}, "mean_difference": -0.5, "mean_absolute_difference_as_percent_of_the_mean_size": 12.1, "mean_absolute_difference_in_changes_between_members_as_percent_of_their_mean_size": 40.0}, "LDA against r²SCAN+rVV10": {"on_each_member's_sign": {"agree": 3, "disagree": 0}, "on_each_pair's_order": {"agree": 2, "disagree": 0, "too_close_to_tell": 1}, "mean_difference": -0.497, "mean_absolute_difference_as_percent_of_the_mean_size": 12.0, "mean_absolute_difference_in_changes_between_members_as_percent_of_their_mean_size": 60.0}, "HSE06 against r²SCAN+rVV10": {"on_each_member's_sign": {"agree": 3, "disagree": 0}, "on_each_pair's_order": {"agree": 2, "disagree": 0, "too_close_to_tell": 1}, "mean_difference": 1.12, "mean_absolute_difference_as_percent_of_the_mean_size": 27.2, "mean_absolute_difference_in_changes_between_members_as_percent_of_their_mean_size": 20.0}}}, {"quantity": "the barrier to uniform reversal by the tetragonal structure, in meV per formula unit", "methods_and_checks": ["DFT, from structures that the learned potential PET-MAD proposed. Each semilocal functional has its own relaxations, and any other method is a single point on those of r²SCAN+rVV10. A film is a bulk cell, strained from its own composition's stress-free polar phase. A barrier is its top over the starting state, so it leaves out the larger climb from any lower structure on the way. Barriers have no measured values. The nearest checks against measurements follow, for r²SCAN+rVV10. The steepest slope of a uniform reversal's energy against its polarisation, on the route where it's least, against the coercive fields along c of (111) HfO2 films with Ce, Y or Zr: 7.7 times as large on 5 values (mark 50%). This missed our marks. Films switch by nuclei and moving walls."], "members": [{"member": "Y", "note": "Its own record lists a doubt. The free path reaches the same state as the route by the tetragonal structure over a lower top whose rows are also in step, so that band's barrier may be only an upper bound. The rest of the free path needn't be uniform, though.", "r²SCAN": 34.9, "PBEsol": 36.4, "LDA": 34.4, "HSE06": 35.1}, {"member": "La", "r²SCAN+rVV10": 28.9, "r²SCAN": 27.3, "PBEsol": 28.0, "LDA": 25.5, "HSE06": 27.7}, {"member": "Al", "note": "Its own record lists a doubt. In r²SCAN the band by the tetragonal structure settled on another way than in r²SCAN+rVV10, so its top (19.0 meV per formula unit) isn't counted as this route's barrier.", "r²SCAN+rVV10": 28.5, "PBEsol": 29.2, "LDA": 30.6, "HSE06": 24.5}]}, {"quantity": "the barrier to uniform reversal across the cation planes, in meV per formula unit", "methods_and_checks": ["DFT, from structures that the learned potential PET-MAD proposed. Each semilocal functional has its own relaxations, and any other method is a single point on those of r²SCAN+rVV10. A film is a bulk cell, strained from its own composition's stress-free polar phase. A barrier is its top over the starting state, so it leaves out the larger climb from any lower structure on the way. Barriers have no measured values. The nearest checks against measurements follow, for r²SCAN+rVV10. The steepest slope of a uniform reversal's energy against its polarisation, on the route where it's least, against the coercive fields along c of (111) HfO2 films with Ce, Y or Zr: 7.7 times as large on 5 values (mark 50%). This missed our marks. Films switch by nuclei and moving walls."], "members": [{"member": "Y", "r²SCAN+rVV10": 129.4, "r²SCAN": 142.3, "PBEsol": 134.4, "LDA": 131.0, "HSE06": 163.4}, {"member": "La", "r²SCAN+rVV10": 123.6, "r²SCAN": 136.6, "PBEsol": 128.0, "LDA": 124.9, "HSE06": 157.4}, {"member": "Al", "r²SCAN+rVV10": 134.1, "r²SCAN": 151.1, "PBEsol": 135.5, "LDA": 127.8, "HSE06": 171.0}], "agreement": {"margin": 2.0, "all methods": {"on_each_member's_sign": {"agree": 3, "disagree": 0}, "on_each_pair's_order": {"agree": 2, "disagree": 1}}, "r²SCAN against r²SCAN+rVV10": {"on_each_member's_sign": {"agree": 3, "disagree": 0}, "on_each_pair's_order": {"agree": 3, "disagree": 0}, "mean_difference": 14.3, "mean_absolute_difference_as_percent_of_the_mean_size": 11.1, "mean_absolute_difference_in_changes_between_members_as_percent_of_their_mean_size": 39.0}, "PBEsol against r²SCAN+rVV10": {"on_each_member's_sign": {"agree": 3, "disagree": 0}, "on_each_pair's_order": {"agree": 2, "disagree": 0, "too_close_to_tell": 1}, "mean_difference": 3.6, "mean_absolute_difference_as_percent_of_the_mean_size": 2.8, "mean_absolute_difference_in_changes_between_members_as_percent_of_their_mean_size": 34.3}, "LDA against r²SCAN+rVV10": {"on_each_member's_sign": {"agree": 3, "disagree": 0}, "on_each_pair's_order": {"agree": 2, "disagree": 1}, "mean_difference": -1.13, "mean_absolute_difference_as_percent_of_the_mean_size": 2.4, "mean_absolute_difference_in_changes_between_members_as_percent_of_their_mean_size": 75.2}, "HSE06 against r²SCAN+rVV10": {"on_each_member's_sign": {"agree": 3, "disagree": 0}, "on_each_pair's_order": {"agree": 3, "disagree": 0}, "mean_difference": 34.9, "mean_absolute_difference_as_percent_of_the_mean_size": 27.0, "mean_absolute_difference_in_changes_between_members_as_percent_of_their_mean_size": 29.5}}}, {"quantity": "the barrier on the lowest free path found, in meV per formula unit", "methods_and_checks": ["DFT, from structures that the learned potential PET-MAD proposed. Each semilocal functional has its own relaxations, and any other method is a single point on those of r²SCAN+rVV10. A film is a bulk cell, strained from its own composition's stress-free polar phase. A barrier is its top over the starting state, so it leaves out the larger climb from any lower structure on the way. On a free path the rows of atoms needn't reverse in step, so its barrier depends on the cell's size. The main method is r²SCAN+rVV10. The other methods have only the saddle that is highest in the main one. Barriers have no measured values. The nearest checks against measurements follow, for r²SCAN+rVV10. The steepest slope of a uniform reversal's energy against its polarisation, on the route where it's least, against the coercive fields along c of (111) HfO2 films with Ce, Y or Zr: 7.7 times as large on 5 values (mark 50%). This missed our marks. Films switch by nuclei and moving walls."], "members": [{"member": "Y", "note": "Its rows are in step at its top.", "r²SCAN+rVV10": 32.3, "r²SCAN": 31.1, "PBEsol": 32.5, "LDA": 29.5, "HSE06": 31.3}, {"member": "La", "r²SCAN+rVV10": 20.3, "r²SCAN": 17.7, "PBEsol": 19.2, "LDA": 18.0, "HSE06": 17.5}, {"member": "Al", "note": "Its own record lists a doubt. In r²SCAN no saddle was found near the free path's top, so it has no value there.", "r²SCAN+rVV10": 20.7, "PBEsol": 22.5, "LDA": 22.3, "HSE06": 17.6}], "agreement": {"margin": 2.0, "all methods": {"on_each_member's_sign": {"agree": 3, "disagree": 0}, "on_each_pair's_order": {"agree": 2, "disagree": 0, "too_close_to_tell": 1}}, "PBEsol against r²SCAN+rVV10": {"on_each_member's_sign": {"agree": 3, "disagree": 0}, "on_each_pair's_order": {"agree": 2, "disagree": 0, "too_close_to_tell": 1}, "mean_difference": 0.3, "mean_absolute_difference_as_percent_of_the_mean_size": 4.2, "mean_absolute_difference_in_changes_between_members_as_percent_of_their_mean_size": 24.2}, "LDA against r²SCAN+rVV10": {"on_each_member's_sign": {"agree": 3, "disagree": 0}, "on_each_pair's_order": {"agree": 2, "disagree": 0, "too_close_to_tell": 1}, "mean_difference": -1.17, "mean_absolute_difference_as_percent_of_the_mean_size": 9.1, "mean_absolute_difference_in_changes_between_members_as_percent_of_their_mean_size": 36.7}, "HSE06 against r²SCAN+rVV10": {"on_each_member's_sign": {"agree": 3, "disagree": 0}, "on_each_pair's_order": {"agree": 2, "disagree": 0, "too_close_to_tell": 1}, "mean_difference": -2.3, "mean_absolute_difference_as_percent_of_the_mean_size": 9.4, "mean_absolute_difference_in_changes_between_members_as_percent_of_their_mean_size": 17.5}, "r²SCAN against r²SCAN+rVV10": {"on_each_member's_sign": {"agree": 2, "disagree": 0}, "on_each_pair's_order": {"agree": 1, "disagree": 0}, "mean_difference": -1.9, "mean_absolute_difference_as_percent_of_the_mean_size": 7.2, "mean_absolute_difference_in_changes_between_members_as_percent_of_their_mean_size": 11.7}}}, {"quantity": "the polarisation that reverses by the tetragonal structure, in μC/cm²", "methods_and_checks": ["DFT, from structures that the learned potential PET-MAD proposed. Each semilocal functional has its own relaxations, and any other method is a single point on those of r²SCAN+rVV10. A film is a bulk cell, strained from its own composition's stress-free polar phase. The nearest checks against measurements follow, for r²SCAN+rVV10. The polarisation by the tetragonal route, against spontaneous ones inferred from Y-doped HfO2 films: 12% off on 3 values (mark 20%). This met our marks. That polarisation, against √3 times the remanent one of (111) HfO2 films with Ce, Y or Zr: 2.1 times as large on 5 values (mark 20%); the changes are 46% off; 2 of 2 go the right way. This missed our marks. A remanent value counts only the part of a film that is polar and switches."], "members": [{"member": "Y", "r²SCAN+rVV10": 52.8, "r²SCAN": 50.7, "PBEsol": 53.6, "LDA": 55.7}, {"member": "La", "r²SCAN+rVV10": 50.9, "r²SCAN": 48.5, "PBEsol": 51.4, "LDA": 53.3}, {"member": "Al", "r²SCAN+rVV10": 47.1, "r²SCAN": 43.9, "PBEsol": 48.3, "LDA": 51.4}], "agreement": {"margin": 0.3, "all methods": {"on_each_member's_sign": {"agree": 3, "disagree": 0}, "on_each_pair's_order": {"agree": 3, "disagree": 0}}, "r²SCAN against r²SCAN+rVV10": {"on_each_member's_sign": {"agree": 3, "disagree": 0}, "on_each_pair's_order": {"agree": 3, "disagree": 0}, "mean_difference": -2.57, "mean_absolute_difference_as_percent_of_the_mean_size": 5.1, "mean_absolute_difference_in_changes_between_members_as_percent_of_their_mean_size": 19.3}, "PBEsol against r²SCAN+rVV10": {"on_each_member's_sign": {"agree": 3, "disagree": 0}, "on_each_pair's_order": {"agree": 3, "disagree": 0}, "mean_difference": 0.833, "mean_absolute_difference_as_percent_of_the_mean_size": 1.7, "mean_absolute_difference_in_changes_between_members_as_percent_of_their_mean_size": 12.3}, "LDA against r²SCAN+rVV10": {"on_each_member's_sign": {"agree": 3, "disagree": 0}, "on_each_pair's_order": {"agree": 3, "disagree": 0}, "mean_difference": 3.2, "mean_absolute_difference_as_percent_of_the_mean_size": 6.4, "mean_absolute_difference_in_changes_between_members_as_percent_of_their_mean_size": 33.3}}}, {"quantity": "the polarisation that reverses across the cation planes, in μC/cm²", "methods_and_checks": ["DFT, from structures that the learned potential PET-MAD proposed. Each semilocal functional has its own relaxations, and any other method is a single point on those of r²SCAN+rVV10. A film is a bulk cell, strained from its own composition's stress-free polar phase. The nearest checks against measurements follow, for r²SCAN+rVV10. The polarisation by the tetragonal route, against spontaneous ones inferred from Y-doped HfO2 films: 12% off on 3 values (mark 20%). This met our marks. That polarisation, against √3 times the remanent one of (111) HfO2 films with Ce, Y or Zr: 2.1 times as large on 5 values (mark 20%); the changes are 46% off; 2 of 2 go the right way. This missed our marks. A remanent value counts only the part of a film that is polar and switches."], "members": [{"member": "Y", "r²SCAN+rVV10": 66.9, "r²SCAN": 68.4, "PBEsol": 66.7, "LDA": 66.5}, {"member": "La", "r²SCAN+rVV10": 67.7, "r²SCAN": 69.5, "PBEsol": 67.8, "LDA": 67.7}, {"member": "Al", "r²SCAN+rVV10": 75.0, "r²SCAN": 77.8, "PBEsol": 74.2, "LDA": 72.8}], "agreement": {"margin": 0.3, "all methods": {"on_each_member's_sign": {"agree": 3, "disagree": 0}, "on_each_pair's_order": {"agree": 3, "disagree": 0}}, "r²SCAN against r²SCAN+rVV10": {"on_each_member's_sign": {"agree": 3, "disagree": 0}, "on_each_pair's_order": {"agree": 3, "disagree": 0}, "mean_difference": 2.03, "mean_absolute_difference_as_percent_of_the_mean_size": 2.9, "mean_absolute_difference_in_changes_between_members_as_percent_of_their_mean_size": 16.0}, "PBEsol against r²SCAN+rVV10": {"on_each_member's_sign": {"agree": 3, "disagree": 0}, "on_each_pair's_order": {"agree": 3, "disagree": 0}, "mean_difference": -0.3, "mean_absolute_difference_as_percent_of_the_mean_size": 0.5, "mean_absolute_difference_in_changes_between_members_as_percent_of_their_mean_size": 11.1}, "LDA against r²SCAN+rVV10": {"on_each_member's_sign": {"agree": 3, "disagree": 0}, "on_each_pair's_order": {"agree": 3, "disagree": 0}, "mean_difference": -0.867, "mean_absolute_difference_as_percent_of_the_mean_size": 1.2, "mean_absolute_difference_in_changes_between_members_as_percent_of_their_mean_size": 27.2}}}]}